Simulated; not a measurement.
{"formula": "KNa2Sn2Cl7", "space_group": "Imm2", "property": "relaxed structure and formation energy", "method": {"name": "r²SCAN+rVV10", "program": "dft"}, "notes": ["A learned potential took the relaxation's first steps, and DFT finished it. No distortion of lower symmetry was looked for, except any that an order of spins or orbitals brings, so the crystal may be unstable against one.", "The values with spin–orbit coupling rest on a further run, with no atom moved. All the others leave it out.", "The hull is built from a list of measured and predicted phases of these elements, in the same method. Most of those were relaxed by a learned potential and then loosely by DFT, which in a few left the potential's cell as it was.", "A label such as Cl1 counts that element's sites, in the structure's order.", "The formation energy is relative to bcc K, bcc Na, grey Sn and Cl₂ molecules.", "Our list of phases has no other structure of this formula, so none was compared.", "The gap of a halide in r²SCAN+rVV10 is typically 25 to 35% too narrow, by our tests.", "With spin–orbit coupling a gap in r²SCAN+rVV10 is usually too narrow, so it needn't be nearer the real one than the gap without."], "values": {"formation_energy_eV_per_atom": -1.655, "energy_above_hull_meV_per_atom": 70, "cohesive_energy_eV_per_atom": 3.26, "band_gap_eV": 2.11, "gap_is_direct": true, "least_direct_gap_eV": 2.11, "density_g_per_cm3": 2.69, "volume_Å3_per_atom": 29.32, "magnetic_order": "none", "formation_energy_with_spin_orbit_eV_per_atom": -1.65, "band_gap_with_spin_orbit_eV": 1.96, "least_direct_gap_with_spin_orbit_eV": 1.96, "dimensions_of_bonding": 3, "is_polar": true, "nearest_neighbours_Å": {"Sn–Cl": 2.57, "Na–Cl": 2.78, "K–Cl": 3.28}, "neighbours": {"K": "8 Cl (4 at 3.28 and 4 at 3.93 Å) [2 more Cl at 4.70 Å]", "Na": "6 Cl at 2.78 to 2.88 Å [NaCl₆ octahedron, angles 83 to 99°]", "Sn": "6 Cl at 2.57 to 3.14 Å", "Cl1": "2 Sn at 2.75 Å (169° apart) and 2 K at 3.28 Å", "Cl2": "2 Sn at 2.79 Å, 1 Na at 2.86 Å and 1 K at 3.28 Å", "Cl3": "4 Na (2 at 2.78, 1 at 2.83 and 1 at 2.88 Å) and 1 Sn at 2.82 Å", "Cl4": "2 Sn at 2.57 and 3.14 Å, 1 Na at 2.83 Å and 2 K at 3.93 Å"}, "shortest_distances_of_other_pairs_Å": {"Na–Sn": 3.91, "Na–Na": 3.99}, "lowest_mixture_of_other_formulas": [{"formula": "KSn2Cl5", "space_group": "I4/mcm", "share_of_atoms": 0.667, "formation_energy_eV_per_atom": -1.514, "structure_is_from": "the Materials Project"}, {"formula": "NaCl", "space_group": "Fm-3m", "share_of_atoms": 0.333, "formation_energy_eV_per_atom": -2.147, "structure_is_from": "the Materials Project"}], "energy_above_that_mixture_meV_per_atom": 70}, "structure": {"cell": {"a": 5.569, "b": 22.147, "c": 5.706}, "sites": [["K", "2a", 0, 0, 0], ["Na", "4d", 0, 0.2511, 0.3326], ["Sn", "4d", 0, 0.3765, 0.8496], ["Cl", "2b", 0, 0.5, 0.8027], ["Cl", "4d", 0, 0.1219, 0.3254], ["Cl", "4d", 0, 0.2491, 0.8288], ["Cl", "4d", 0, 0.3777, 0.399]], "relaxed_in": "r²SCAN+rVV10", "before_relaxation": {"source": "a calculated one from the Alexandria database", "space_group": "Imm2", "cell": {"a": 5.699, "b": 23.152, "c": 5.775}, "sites": [["K", "2a", 0, 0, 0], ["Na", "4d", 0, 0.2484, 0.3274], ["Sn", "4d", 0, 0.3784, 0.8182], ["Cl", "2b", 0, 0.5, 0.7445], ["Cl", "4d", 0, 0.1218, 0.3084], ["Cl", "4d", 0, 0.2572, 0.8274], ["Cl", "4d", 0, 0.3714, 0.3667]]}}, "notes_on_the_results": {"notes": ["Through its 6 Cl, Na shares edges with 4 Na and 4 Sn, and corners with 4 Na (Na–Cl–Na 178 to 179°). Through its 6 Cl, Sn shares edges with 4 Na, and corners with 5 Sn (Sn–Cl–Sn 169 to 179°). That count leaves out K.", "No moments survive from a start with parallel spins.", "The band gap is direct, at the zone-boundary point k = (0.5, 0.5, 0.5). Here k is in the reciprocal axes of the conventional cell."], "on_the_method": {"known_error": "On compounds with a large volume per atom in our tests, it missed measured formation enthalpies by 0.06 eV per atom and volumes by 1.7% on average. Its competing phases and elements may have used any of our builds. Put on one zero, their energies agreed within 0.13 meV per atom in nine of ten, but about one magnetic run in fifty ended in another state."}}, "run_times": {"relaxation_and_ground_state": ["The learned potential PET-MAD, first guess at the structure, which DFT may not use (12 atoms): 11 s on 4 vCPUs (AMD EPYC).", "r²SCAN+rVV10 single point, 3 runs (12 atoms): from 6 s (24 k-points) to 20 s (147 k-points) on 4 vCPUs, summing to 40 s.", "r²SCAN+rVV10 relaxation (12 atoms, 25 k-points, 9 steps): 21 s on 4 vCPUs (AMD EPYC).", "r²SCAN+rVV10 single point with band energies (12 atoms, 25 k-points, bands at 53 k-points): 11 s on 16 vCPUs (AMD EPYC).", "r²SCAN+rVV10 single point with band energies, 2 runs (12 atoms, 25 k-points): 16 s (bands at 11 k-points) and 25 s (bands at 9 k-points) on 4 vCPUs (Intel Xeon).", "r²SCAN+rVV10+SOC single point with band energies, 2 runs (12 atoms, 24 k-points): 8 s (bands at 9 k-points) and 50 s (with a search for the band edges over many further k-points) on 16 vCPUs.", "Together these used 26 vCPU-minutes."]}}